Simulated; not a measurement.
{"property": "hyperfine couplings of a paramagnetic defect, as ESR and ENDOR would see them", "host": "α-quartz SiO₂", "formula": "SiO2", "defect": "Zr on a site of Si next to an interstitial F", "symbol": "Zr_Si–F_i", "charge": 0, "spin_S": "1/2", "method": "Every coupling is calculated by DFT, and not measured, in the plane-wave PAW program VASP 6.6.1 (a patched build), with the tensors as in Szász, Hornos, Marsman and Gali (Phys. Rev. B 88, 075202). Each is under its method's name: the screened hybrid HSE06; DD-PBE0, an unscreened hybrid with a share of 1/ε∞ = 0.417 of exact exchange (with ε∞ from r²SCAN in our DFT code); the meta-GGA r²SCAN; or the GGA PBEsol. With less exact exchange a trapped carrier tends to spread further. The cell has 144 sites, on r²SCAN's lattice from our DFT code, with the Γ point alone, a cutoff of 400 eV and the PAW files F, O, Si_GW and Zr_sv_GW. The starting structure and the spin came from an earlier search over sites, shapes and spins, in r²SCAN and HSE06 in our DFT code. HSE06 relaxed it at that spin, aiming at forces under 0.05 eV/Å. Each method was then made self-consistent at that one structure and spin, from HSE06's orbitals. The contact term includes VASP's perturbative term for the core's polarisation at F and O, which VASP finds with a GGA's potential in every method. It leaves out the frozen core's polarisation at Si and Zr. The calculation is scalar-relativistic, with no spin–orbit coupling, and so has no g shift and no orbital term. It has no vibrations either. Nuclear spins, moments and abundances are from EasySpin's table, after Stone (IAEA INDC(NDS)-0658 and 0650).", "lab_check": "For nuclei other than transition-metal guests' own, the method passed its check against 73 measured couplings of 45 centres: HSE06's median error in a coupling's size was 7%, with 65 within 30%. DD-PBE0's was 7%, r²SCAN's 10% and PBEsol's 19%. HSE06's median error in 16 measured quadrupole couplings' sizes was 8%, and 58 of 71 centres had the point group of their source's model. Signs weren't checked, and many of the measured values were read from abstracts or from others' tables. Another 8 measured centres have no finished calculation.", "known_error": "In tests in HSE06 on a few centres, the largest coupling of the atom with the most spin changed by up to 7% in a cell twice as large (5 centres, in SiC, AlN, Si₃N₄ and HfO₂), by up to 3% with a higher cutoff and finer grids (9 centres), and by under 1% when relaxed further (10). In the first two of those tests, weaker couplings changed by up to 11% and 6%. All of those were at the Γ point. For five more centres in smaller cells of InGaZnO₄, In₂O₃ and ZnO, three of them at a mean-value point, the higher cutoff and finer grids changed none by over 4%. In narrower gaps the spin reaches further, and the errors are larger: for Se⁺ in Si, in PBEsol, 512 sites on a mesh changed the nearest Si's coupling by about 20%, and a weaker one by over a factor of two. Each PAW file was tested on a few small radicals or free ions, against all-electron X2C in PySCF in the same functional, with the coupling's operator by our own code. Each isotope below has VASP's error in a for the worst test with s-like spin, and for the worst with pure p or d spin, whose a comes from polarisation alone, where there was such a test. Those errors are percentages of the all-electron HSE06 value, and a positive one lies on the side away from zero. With p or d spin, much of r²SCAN's and PBEsol's difference from HSE06 in a is this error in the core's treatment, so b and the atoms' spins compare the functionals more fairly. The field gradients weren't tested in that way. Quadrupole couplings of B, Zn, Ga, Ge and In may be somewhat off. Searching 61 defects again, with three times the random moves, found a lower state at 7 of their 183 stable charges (4%).", "definitions": "Couplings are for H = S·A·I, with the state's whole spin S, and include the sign of the isotope's magnetic moment. The isotropic part a is the contact term. The axial part b is half of the dipolar principal value of largest size, so an axial tensor has a + 2b along its axis and a − b across it. At g = 2, 28.0 MHz splits a line by 1 mT. Vzz is the electric field gradient's principal value of largest size, and η is |Vxx − Vyy|/|Vzz|. In the methods other than HSE06, b and Vzz are from the principal values whose axes lie nearest to HSE06's. An atom's spin is the net spin, in electrons, of all the space that is nearer to it than to any other atom, so a vacancy's is shared among its neighbours. The parts by angular momentum are those within its PAW sphere, which misses much of a diffuse orbital and can take in some of a neighbour's. Places are in Å from the defect's middle. They and the axes are in the Cartesian frame of the primitive cell below. A small v is a vacancy.", "notes": ["A small a of Zr is rough, and wasn't used in finding the point group. The couplings were calculated with VASP's fine grid doubled. "], "structure_in_HSE06": {"in_words": "One Zr lies on a 4-fold site of Si, with 4 O at 1.91 to 2.16 Å and 1 F at 2.07 Å. One F lies between the sites, with 4 O at 2.05 to 2.62 Å, 1 Zr at 2.07 Å and 1 Si at 2.34 Å. Those two atoms are 2.07 Å apart.", "atoms_as_element_x_y_z_spin": ["Zr -0.98 -0.31 -0.11 -0.01", "F 0.98 0.31 0.11 0.22", "O -1.79 -1.89 0.59 0.00", "O -2.17 0.28 -1.51 0.00", "O -1.27 1.02 1.26 0.00", "O 0.62 -1.13 -1.30 0.74"]}, "spin_on_all_atoms_by_element": {"HSE06": {"F": 0.22, "O": 0.8, "Si": -0.01, "Zr": -0.01}, "DD-PBE0": {"F": 0.18, "O": 0.84, "Si": -0.01, "Zr": -0.01}, "r²SCAN": {"F": 0.23, "O": 0.79, "Si": -0.01, "Zr": -0.01}, "PBEsol": {"F": 0.26, "O": 0.76, "Si": -0.01, "Zr": -0.01}}, "isotopes": {"¹⁹F": {"I": "1/2", "γ/2π_MHz/T": 40.078, "natural_abundance_percent": 100.0, "tests_on_radicals": {"with s-like spin": {"all_electron_a_in_HSE06_MHz": 999, "VASP's_error_percent": {"HSE06": -1, "r²SCAN": 7, "PBEsol": 0}}, "with pure p spin": {"all_electron_a_in_HSE06_MHz": 153, "VASP's_error_percent": {"HSE06": 32, "r²SCAN": 205, "PBEsol": 59}}, "VASP's_error_in_b_in_HSE06_percent": 1}}, "⁹¹Zr": {"I": "5/2", "γ/2π_MHz/T": -3.975, "Q_barn": -0.176, "natural_abundance_percent": 11.22, "tests_on_radicals": {"with pure d spin": {"all_electron_a_in_HSE06_MHz": 241, "VASP's_error_percent": {"HSE06": 16, "r²SCAN": 58}}, "with s-like spin": {"all_electron_a_in_HSE06_MHz": -255, "VASP's_error_percent": {"HSE06": -12, "r²SCAN": -9, "PBEsol": -10}}, "VASP's_error_in_b_in_HSE06_percent": 0}}, "¹⁷O": {"I": "5/2", "γ/2π_MHz/T": -5.774, "Q_barn": -0.0256, "natural_abundance_percent": 0.038, "tests_on_radicals": {"with s-like spin": {"all_electron_a_in_HSE06_MHz": -275, "VASP's_error_percent": {"HSE06": 3, "r²SCAN": 15, "PBEsol": 6}}, "with pure p spin": {"all_electron_a_in_HSE06_MHz": -58.8, "VASP's_error_percent": {"HSE06": 5, "r²SCAN": 69, "PBEsol": 19}}, "VASP's_error_in_b_in_HSE06_percent": 2}}, "²⁹Si": {"I": "1/2", "γ/2π_MHz/T": -8.465, "natural_abundance_percent": 4.6832, "tests_on_radicals": {"with s-like spin": {"all_electron_a_in_HSE06_MHz": -416, "VASP's_error_percent": {"HSE06": 1, "r²SCAN": -5, "PBEsol": 2}}, "with pure p spin": {"all_electron_a_in_HSE06_MHz": -145, "VASP's_error_percent": {"HSE06": 3, "r²SCAN": -15, "PBEsol": 8}}, "VASP's_error_in_b_in_HSE06_percent": -1}}}, "about_the_shells": "No symmetry was imposed on the runs. The approximate point group has those of the crystal's operations that keep the nearby atoms within 0.07 Å (0.2 Å in a flexible network, if its bonds match), and the main spins and their couplings within 15%, in HSE06 or on a mesh if one was run. Spins and tensors are averaged over it, since the supercell and its k-point often have less symmetry than the defect. Where they split like nuclei by more than that, the group found is too low. A shell is the nuclei of one element that lie about as far from the defect's middle and whose principal values match within about 5% of the largest, by symmetry or by chance. Its values are their mean, and its place, neighbours and axis are those of one of them. Only the defect's own atoms, those with the most spin and the most strongly coupled are given, and none that lies nearly as close to the defect's image in the next cell. The values are for one frozen structure, whose spin can be gathered on fewer atoms than ESR finds. A real centre that hops or tunnels between like distortions shows their average, and one on another of the host's sites may differ.", "approximate_point_group": "C1", "shells": [{"nucleus": "¹⁹F", "count": 1, "role": "the defect's own", "place_Å": "0.98 0.31 0.11", "from_the_nearest_atom_with_the_most_spin_Å": 2.05, "neighbours": "1 O at 2.05 Å, 1 Zr at 2.07 Å and 1 Si at 2.34 Å", "spin_on_each_atom": {"HSE06": 0.218, "DD-PBE0": 0.182, "r²SCAN": 0.23, "PBEsol": 0.255}, "spin_in_its_sphere_in_HSE06": {"s": 0.004, "p": 0.213}, "isotropic_a_MHz": {"HSE06": 296, "DD-PBE0": 374, "r²SCAN": 349, "PBEsol": 165}, "core's_part_of_a_in_HSE06_MHz": -315, "axial_b_MHz": {"HSE06": 438, "DD-PBE0": 380, "r²SCAN": 451, "PBEsol": 476}, "principal_values_in_HSE06_MHz": [1172, -145, -140], "axis_of_b_in_HSE06": "0.07 0.74 0.66"}, {"nucleus": "⁹¹Zr", "count": 1, "role": "the defect's own", "place_Å": "-0.98 -0.31 -0.11", "from_the_nearest_atom_with_the_most_spin_Å": 2.16, "neighbours": "4 O at 1.91 to 2.16 Å and 1 F at 2.07 Å", "spin_on_each_atom": {"HSE06": -0.009, "DD-PBE0": -0.01, "r²SCAN": -0.009, "PBEsol": -0.006}, "spin_in_its_sphere_in_HSE06": {"s": -0.003, "d": -0.006}, "isotropic_a_MHz": {"HSE06": 15.2, "DD-PBE0": 16.2, "r²SCAN": 14.9, "PBEsol": 15.0}, "axial_b_MHz": {"HSE06": -1.17, "DD-PBE0": -1.1, "r²SCAN": -1.3, "PBEsol": -1.48}, "principal_values_in_HSE06_MHz": [16.8, 16.0, 12.9], "axis_of_b_in_HSE06": "0.69 -0.59 -0.41", "quadrupole_coupling_eQVzz/h_MHz": {"HSE06": -31.0, "DD-PBE0": -31.1, "r²SCAN": -31.3, "PBEsol": -30.2}, "η_in_HSE06": 0.91}, {"nucleus": "¹⁷O", "count": 1, "role": "the one with the most spin in HSE06", "place_Å": "0.62 -1.13 -1.30", "neighbours": "1 Si at 1.67 Å and 1 Zr at 2.16 Å", "spin_on_each_atom": {"HSE06": 0.744, "DD-PBE0": 0.803, "r²SCAN": 0.704, "PBEsol": 0.629}, "spin_in_its_sphere_in_HSE06": {"s": 0.011, "p": 0.626}, "isotropic_a_MHz": {"HSE06": -41.8, "DD-PBE0": -55.7, "r²SCAN": -85.4, "PBEsol": -22.4}, "core's_part_of_a_in_HSE06_MHz": 102, "axial_b_MHz": {"HSE06": -120, "DD-PBE0": -128, "r²SCAN": -114, "PBEsol": -99.8}, "principal_values_in_HSE06_MHz": [-281, 78.6, 77.0], "axis_of_b_in_HSE06": "0.24 0.52 0.82", "quadrupole_coupling_eQVzz/h_MHz": {"HSE06": -11.3, "DD-PBE0": -12.4, "r²SCAN": -10.4, "PBEsol": -8.63}, "η_in_HSE06": 0.45}, {"nucleus": "¹⁷O", "count": 1, "place_Å": "1.62 -0.89 -3.48", "from_the_nearest_atom_with_the_most_spin_Å": 2.42, "neighbours": "2 Si at 1.61 Å", "spin_on_each_atom": {"HSE06": 0.042, "DD-PBE0": 0.032, "r²SCAN": 0.057, "PBEsol": 0.074}, "spin_in_its_sphere_in_HSE06": {"s": 0.001, "p": 0.039}, "isotropic_a_MHz": {"HSE06": -6.72, "DD-PBE0": -7.86, "r²SCAN": -9.27, "PBEsol": -4.37}, "core's_part_of_a_in_HSE06_MHz": 6.58, "axial_b_MHz": {"HSE06": -8.3, "DD-PBE0": -6.65, "r²SCAN": -10.8, "PBEsol": -12.7}, "principal_values_in_HSE06_MHz": [-23.3, 1.67, 1.5], "axis_of_b_in_HSE06": "-0.64 -0.39 0.67", "quadrupole_coupling_eQVzz/h_MHz": {"HSE06": -4.41, "DD-PBE0": -4.59, "r²SCAN": -4.07, "PBEsol": -3.91}, "η_in_HSE06": 0.32}, {"nucleus": "²⁹Si", "count": 1, "place_Å": "1.55 -0.02 -2.13", "from_the_nearest_atom_with_the_most_spin_Å": 1.67, "neighbours": "4 O at 1.60 to 1.67 Å", "spin_on_each_atom": {"HSE06": -0.01, "DD-PBE0": -0.011, "r²SCAN": -0.011, "PBEsol": -0.008}, "spin_in_its_sphere_in_HSE06": {"s": -0.003, "p": -0.007, "d": -0.002}, "isotropic_a_MHz": {"HSE06": 20.9, "DD-PBE0": 23.4, "r²SCAN": 21.2, "PBEsol": 19.0}, "axial_b_MHz": {"HSE06": -0.97, "DD-PBE0": -0.89, "r²SCAN": -0.8, "PBEsol": -0.86}, "principal_values_in_HSE06_MHz": [21.9, 21.8, 19.0], "axis_of_b_in_HSE06": "-0.45 -0.63 0.63"}, {"nucleus": "²⁹Si", "count": 1, "place_Å": "2.39 -2.25 -3.87", "from_the_nearest_atom_with_the_most_spin_Å": 3.32, "neighbours": "4 O at 1.61 Å", "spin_on_each_atom": {"HSE06": -0.001, "DD-PBE0": -0.001, "r²SCAN": -0.001, "PBEsol": 0.0}, "isotropic_a_MHz": {"HSE06": 2.08, "DD-PBE0": 1.78, "r²SCAN": 2.89, "PBEsol": 2.96}, "axial_b_MHz": {"HSE06": -0.34, "DD-PBE0": -0.35, "r²SCAN": -0.34, "PBEsol": -0.33}, "principal_values_in_HSE06_MHz": [2.48, 2.37, 1.39], "axis_of_b_in_HSE06": "-0.56 0.41 0.72"}, {"nucleus": "²⁹Si", "count": 1, "place_Å": "-0.24 2.12 1.82", "from_the_nearest_atom_with_the_most_spin_Å": 4.58, "neighbours": "4 O at 1.60 to 1.62 Å", "spin_on_each_atom": {"HSE06": 0.0, "DD-PBE0": 0.0, "r²SCAN": -0.001, "PBEsol": 0.0}, "isotropic_a_MHz": {"HSE06": 0.81, "DD-PBE0": 0.61, "r²SCAN": 1.03, "PBEsol": 1.4}, "axial_b_MHz": {"HSE06": -0.26, "DD-PBE0": -0.25, "r²SCAN": -0.26, "PBEsol": -0.28}, "principal_values_in_HSE06_MHz": [1.08, 1.07, 0.28], "axis_of_b_in_HSE06": "-0.40 0.63 0.67"}, {"nucleus": "²⁹Si", "count": 1, "place_Å": "3.82 -0.22 -0.13", "from_the_nearest_atom_with_the_most_spin_Å": 3.53, "neighbours": "4 O at 1.61 to 1.63 Å", "spin_on_each_atom": {"HSE06": 0.0, "DD-PBE0": 0.0, "r²SCAN": 0.0, "PBEsol": 0.0}, "isotropic_a_MHz": {"HSE06": -0.07, "DD-PBE0": -0.07, "r²SCAN": -0.06, "PBEsol": -0.05}, "axial_b_MHz": {"HSE06": -0.36, "DD-PBE0": -0.36, "r²SCAN": -0.36, "PBEsol": -0.35}, "principal_values_in_HSE06_MHz": [-0.79, 0.36, 0.22], "axis_of_b_in_HSE06": "0.97 0.11 0.21"}], "agreement_between_methods": {"about": "Each is against HSE06. The overlap is 1 − Σ|s − s′|/Σ(|s| + |s′|) over all atoms, and is 1 where their spins are the same. The counts and the mean are over the shells above that have a principal value of 5 MHz or more in HSE06, and the mean is of the changes' sizes, in the principal value whose axis lies nearest to that of HSE06's largest.", "DD-PBE0": {"overlap_of_the_atoms'_spins": 0.94, "shells_with_the_same_sign_of_a": "5 of 5", "same_strongest_shell": true, "mean_change_in_the_largest_principal_value_percent": 8}, "r²SCAN": {"overlap_of_the_atoms'_spins": 0.96, "shells_with_the_same_sign_of_a": "5 of 5", "same_strongest_shell": true, "mean_change_in_the_largest_principal_value_percent": 11}, "PBEsol": {"overlap_of_the_atoms'_spins": 0.89, "shells_with_the_same_sign_of_a": "5 of 5", "same_strongest_shell": true, "mean_change_in_the_largest_principal_value_percent": 12}}, "host_crystal": {"space_group": "P3_221", "primitive_cell_Å": ["4.9192 0.0000 0.0000", "-2.4596 4.2602 0.0000", "0.0000 0.0000 5.4160"], "supercell_matrix": [[-2, 1, 0], [-2, -3, 0], [2, 1, 2]], "nearest_image_Å": 13}, "run_times": ["a rough start in PBEsol or PBEsol+U, an HSE06 relaxation, and the couplings in HSE06 and then in the three other methods, in VASP (145 atoms): 7,941 s on 16 vCPUs (AMD EPYC)."]}